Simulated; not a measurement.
{"formula": "ZnNiFe4O8", "space_group": "R3m", "property": "band gap and magnetic moments under pressure", "method": {"name": "r²SCAN+U (U = 2.4 eV on Ni and 2.5 eV on Fe), from cells of slightly less and more volume with the shape and atoms relaxed, at 0 K", "program": "dft", "known_error": "In our tests of r²SCAN on nine mostly stiff crystals without moments, the gap's dE/d ln V was on average 1.0 eV from the measured one and its dE/dP 7 meV per GPa, though a soft crystal's error per GPa can be many times that, and those tests say nothing of a magnet's slopes."}, "notes": ["The remaining notes are on the crystal's structure and ground state.", "In our tests on oxides, the gap in r²SCAN with a U missed measured ones by 0.5 eV on average, and was about as often too wide as too narrow.", "r²SCAN+U can choose the wrong magnetic order, or give one to a crystal that really has none.", "With a U, an order of the d orbitals can distort a crystal far more than it really does."], "caution": "Some of these results are doubtful; see the notes after them.", "structure": {"cell": {"a": 5.955, "c": 14.742}, "sites": [["Zn", "3a", 0, 0, 0], ["Ni", "3a", 0, 0, 0.2526], ["Fe", "3a", 0, 0, 0.6242], ["Fe", "9b", 0.167, 0.833, 0.4586], ["O", "3a", 0, 0, 0.3871], ["O", "3a", 0, 0, 0.8654], ["O", "9b", 0.1532, 0.8468, 0.7109], ["O", "9b", 0.1782, 0.8218, 0.2043]], "relaxed_in": "r²SCAN+U (U = 2.4 eV on Ni and 2.5 eV on Fe)", "starting_structure": "a calculated one from the Materials Project"}, "values": {"gap_slope_with_pressure_meV_per_GPa": -18.5, "gap_slope_with_log_volume_eV": 3.4, "least_direct_gap_slope_with_log_volume_eV": 1.7, "log_moment_slope_with_log_volume": 0.06, "hydrostatic_bulk_modulus_GPa": 184}, "ground_state": {"method": "r²SCAN+U", "program": "dft", "energy_above_hull_meV_per_atom": 61, "band_gap_eV": 1.39, "magnetic_order": "ferrimagnetic"}, "notes_on_the_results": {"notes": ["With 2% less and more volume (steps of 0.02 in ln V), and the shape and atoms relaxed, in the same magnetic order, the pressure changes by +3.84 and −3.52 GPa, which is a bulk modulus of 184 GPa. Each 1% of volume changes a by 0.34% and c by 0.32%.", "The r²SCAN+U gap changes by −71 meV when squeezed and by +65 meV when stretched, so dE/d ln V is 3.40 eV and dE/dP is −18.5 meV per GPa.", "The least direct gap changes by −36 meV when squeezed and by +32 meV when stretched, so its dE/d ln V is 1.70 eV and its dE/dP is −9.3 meV per GPa.", "The integral of the spin density's size, which is 1.54 μB per atom, changes by −0.11% when squeezed and by +0.11% when stretched, so d ln m/d ln V is 0.06. The net moment doesn't change.", "Its elastic constants didn't settle whether the structure is mechanically stable, and these results are for it with its symmetry kept.", "The remaining notes are on the crystal's structure and ground state.", "The crystal's structure is within 0.1 Å of space group F-43m.", "The crystal's relaxation began in space group F-43m with 14 atoms in the primitive cell, and didn't keep that symmetry.", "Another structure of this formula, one from the Materials Project in space group R3m, lies 54 meV per atom below the crystal.", "In rougher runs, whose k-points may differ, another magnetic order lies only 1.6 meV per Ni or Fe atom above the one that is given, and has a gap in r²SCAN+U that is about 0.4 eV wider."]}, "run_times": {"this_property": ["r²SCAN+U relaxation in a fixed cell, 5 runs (14 atoms, 320 k-points, spin-polarised): from 15 s (1 step) to 53 s (4 steps) on 16 vCPUs, summing to 2.3 min.", "r²SCAN+U single point with band energies, 3 runs (14 atoms, 320 k-points, spin-polarised): from 15 s (bands at 36 k-points) to 18 s (bands at 37 k-points) on 16 vCPUs (AMD EPYC), summing to 49 s.", "Together these used 50 vCPU-minutes."]}}